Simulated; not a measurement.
{"formula": "Sr4RhNbO8", "space_group": "Cmmm", "property": "electric field gradients and quadrupole couplings", "method": {"name": "r²SCAN", "program": "dft", "known_error": "In our tests on 74 crystals, 83 quadrupole couplings of various elements lay typically 10% from the measured ones, and within 25% four times in five, though small ones can be far off."}, "notes": ["The gradients are for atoms at rest. Vzz is the tensor's principal value of largest size. A coupling is the size of eQVzz/h, for the isotope's tabulated quadrupole moment Q (Stone, IAEA, INDC(NDS)-0833, 2021). A site's number counts its element's sites in the structure's order.", "The remaining notes are on the crystal's structure and ground state.", "In our tests on compounds of Rh, Ir, Pd, Pt or Au with oxygen or a halogen, the gap in r²SCAN was typically 30 to 50% narrower than HSE06's, which may itself be too wide."], "caution": "Some of these results are doubtful; see the notes after them.", "values": {"sites": {"Sr1": {"Vzz_1e21_V_per_m2": -4.63, "asymmetry": 0.41, "isotope": "87Sr", "quadrupole_coupling_size_MHz": 34.2, "highest_NQR_line_MHz": 5.62}, "Sr2": {"Vzz_1e21_V_per_m2": -3.98, "asymmetry": 0.54, "isotope": "87Sr", "quadrupole_coupling_size_MHz": 29.4, "highest_NQR_line_MHz": 4.78}, "Rh": {"Vzz_1e21_V_per_m2": -2.77, "asymmetry": 0.08}, "Nb": {"Vzz_1e21_V_per_m2": 2.68, "asymmetry": 0.11, "Vzz_axis": "along b (towards a neighbouring O)", "isotope": "93Nb", "quadrupole_coupling_size_MHz": 20.7, "highest_NQR_line_MHz": 3.45}, "O1": {"Vzz_1e21_V_per_m2": 7.27, "asymmetry": 0.06, "isotope": "17O", "quadrupole_coupling_size_MHz": 4.5, "highest_NQR_line_MHz": 1.35}, "O2": {"Vzz_1e21_V_per_m2": 0.27, "asymmetry": 0.98, "isotope": "17O", "quadrupole_coupling_size_MHz": 0.165, "highest_NQR_line_MHz": 0.044}, "O3": {"Vzz_1e21_V_per_m2": 5.83, "asymmetry": 0.14, "isotope": "17O", "quadrupole_coupling_size_MHz": 3.61, "highest_NQR_line_MHz": 1.08}}}, "structure": {"cell": {"a": 5.567, "b": 12.711, "c": 5.559}, "sites": [["Sr", "4i", 0, 0.3524, 0], ["Sr", "4j", 0, 0.1453, 0.5], ["Rh", "2a", 0, 0, 0], ["Nb", "2c", 0.5, 0, 0.5], ["O", "4i", 0, 0.1641, 0], ["O", "4j", 0, 0.3395, 0.5], ["O", "8o", 0.2527, 0, 0.2535]], "relaxed_in": "r²SCAN", "starting_structure": "a guess, made by putting other elements into another crystal's structure, and relaxing or resizing it with learned potentials"}, "ground_state": {"method": "r²SCAN", "program": "dft", "energy_above_hull_meV_per_atom": 0, "magnetic_order": "none"}, "notes_on_the_results": {"notes": ["By Löwdin's projections, Nb's d orbitals hold 3.19 electrons, and dxy + dx²−y² − (dxz + dyz)/2 − dz² is 0.00, with z along the axis of Vzz. These counts move charge from anions to cations, so they compare only between sites with like neighbours, and to about 0.03 electron. A positive imbalance makes Vzz more positive, but uneven p orbitals, which aren't counted, often outweigh it.", "Where the asymmetry is near 1, Vzz's sign and axis say little."]}, "run_times": {"this_property": ["r²SCAN single point with electric field gradients (14 atoms, 200 k-points): 11 s on 4 vCPUs (AMD EPYC).", "r²SCAN single point (14 atoms, 200 k-points): 19 s on 4 vCPUs (AMD EPYC).", "Together these used 2.0 vCPU-minutes."]}}